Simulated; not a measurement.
{"formula": "CaFe2Cl8", "space_group": "C2/c", "property": "effective masses", "method": {"name": "r²SCAN+U+rVV10 without spin–orbit coupling or phonons, as the bare bands' conductivity masses, averaged over each edge's carriers at 300 K", "program": "The DFT code and BoltzTraP2 26.3.1"}, "notes": ["A carrier's mass is the harmonic mean over directions.", "The distance to the next band is the least at one k-point, among the states within 0.1 eV of the edge.", "The moments are held in their order, which a real crystal may have lost at 300 K. Another order, even of nearly the same energy, can halve or double a heavy mass.", "Values are capped at 50 mₑ. A heavier mass is only rough, and the interpolation's noise can make it far too light.", "These masses can depend strongly on the U, and with the same U two codes differed by a quarter in one of our tests. Real carriers in such a crystal may hop as small polarons, which are left out.", "Coordinates of k are in the reciprocal axes of the conventional cell.", "The remaining notes are on the crystal's structure and ground state.", "In our tests on five chlorides and bromides, the gap in r²SCAN with a U was up to 1.5 eV too narrow.", "r²SCAN+U+rVV10 can choose the wrong magnetic order, or give one to a crystal that really has none."], "caution": "Some of these results are doubtful; see the notes after them.", "structure": {"cell": {"a": 17.661, "b": 7.603, "c": 12.302, "beta": 133.27}, "sites": [["Ca", "4e", 0, 0.0363, 0.25], ["Fe", "8f", 0.0953, 0.2711, 0.0364], ["Cl", "8f", 0.0681, 0.2318, 0.682], ["Cl", "8f", 0.098, 0.2791, 0.2206], ["Cl", "8f", 0.1648, 0.5067, 0.0403], ["Cl", "8f", 0.1709, 0.028, 0.0453]], "relaxed_in": "r²SCAN+U+rVV10 (U = 2.5 eV on Fe)", "starting_structure": "a calculated one from the Alexandria database"}, "values": {"electron_mass_mₑ": "over 50", "electron_masses_by_direction_mₑ": {"at 2° from c": 27, "along b": "over 50", "at 2° from the normal to the bc plane": "over 50"}, "electron_density_of_states_mass_mₑ": 22, "effective_density_of_conduction_states_at_300_K_per_cm3": 2.6e+21, "conduction_bottom_at": "near k = (0.33, 0, −0.42)", "distance_to_the_next_conduction_band_of_its_spin_eV": 0.0, "hole_mass_mₑ": 8.3, "hole_masses_by_direction_mₑ": {"at 21° from the normal to the ab plane": 4.9, "along b": 8.7, "at 2° from [10−1]": 23}, "hole_density_of_states_mass_mₑ": 6.4, "effective_density_of_valence_states_at_300_K_per_cm3": 4.1e+20, "valence_top_at": "Γ", "distance_to_the_next_valence_band_of_its_spin_eV": 0.02}, "ground_state": {"method": "r²SCAN+U+rVV10", "program": "dft", "energy_above_hull_meV_per_atom": 53, "magnetic_order": "antiferromagnetic"}, "notes_on_the_results": {"notes": ["Electrons, whose edge lies at a point near k = (0.33, 0, −0.42): 26.8 mₑ at 2° from c, 160 along b and 170 at 2° from the normal to the bc plane, with a harmonic mean of 61. Their density-of-states mass, with all bands and valleys, is 22.3 mₑ. At the edge's own wavevector, the next band of its spin lies 0.03 eV higher. Among the states within 0.1 eV of the edge, that vertical distance falls to zero.", "HSE06 puts the conduction bottom at zone-boundary point k = (1, 0, −0.5), so the electrons' masses may differ from these.", "The remaining notes are on the crystal's structure and ground state.", "The crystal's relaxation moved far from the starting structure."], "on_the_method": {"known_error": "We have no test on magnets or on bands as narrow as its electrons' and holes', whose masses depend strongly on the functional and the U, and whose real carriers often hop as small polarons."}}, "run_times": {"this_property": ["r²SCAN+U+rVV10 single point with band energies, 6 runs (22 atoms, 72 k-points, spin-polarised): from 55 s (bands at 1 k-point) to 5.9 min (bands at 320 k-points) on 16 vCPUs (Intel Xeon), summing to 16 min.", "BoltzTraP2, band interpolation and Boltzmann transport (22 atoms, 40 bands, 218 irreducible k-points): 9 s on 4 vCPUs (Intel Xeon).", "Together these used 4.4 vCPU-hours."]}}